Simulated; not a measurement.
{"what": "the Si 2p XPS line at a defect", "defect": "a vacancy of Si", "place": "7.6 Å into the Si from interface 1, stretched Si(001) under SiO₂", "stack": "SiO₂ on stretched Si(001)", "series": ["XPS lines: the vacancy at site 64 in a stack of SiO₂ on Si(001) (model 3), and in stacks of the same bonding, by the stack's biaxial strain"], "model": "The clean cell has 208 atoms and is 11.1 × 11.1 Å in the plane. It repeats 18 Å of Si and 12 Å of amorphous SiO₂, with no vacuum. In the plane the Si is stretched by 1.5% from r²SCAN's lattice constant (a = 5.444 Å), and the oxide with it. The film is one small, fully bonded network of about 2.1 g/cm³, which stands in for the glass. The channel's atoms with one, two and three bonds to O number 2, 5 and 2 at interface 1, and 2, 5 and 0 at interface 2. The cell has the bonds of a model of SiO₂ on Si(001). That is one of 48 networks that were annealed by switching bonds under a model of springs, with six H atoms on chosen sorts of site. The learned potential PET-MAD relaxed the lowest, and r²SCAN chose among eight for a low energy, a clean gap, a small field in the channel and a usual density. The cell was aged until 47 anneals and pushes with PET-MAD proposed nothing that r²SCAN put 0.01 eV lower. r²SCAN then relaxed its atoms and its period. A real interface has many local structures, and this is only one. The disorder of so small a cell leaves a built-in field of about 0.5 V/nm in the film, in HSE06, which shifts its levels with depth.", "method": "XPS binding energies by ΔSCF in VASP 6.6.1, with plane waves to 420 eV and PAW potentials, in the screened hybrid HSE06, the meta-GGA r²SCAN and the GGA PBEsol, each self-consistent. A binding energy is the total energy with one core electron taken from one atom, less the ground state's, with the atoms held. The valence electrons relax about the hole. The hole is spherical and has no spin, and the other core electrons are frozen, so there are no multiplets, spin–orbit splittings, satellites or widths. The structures were relaxed beforehand in our DFT code's HSE06. The runs have the one k-point (¼, ¼, ¼). The electron leaves the cell, and the hole's periodic images are removed by this study's own solution of Komsa and Pasquarello's model, with the layers' calculated optical permittivities. That leaves a lone hole at its nearest interface, with the thick layer on each side going on for ever, and with any layer of under 8.5 Å between them as it is. No layer has free carriers. The defect has the lowest form that a search found near its site, from starts that were built by rule or proposed by learned potentials. It's named as it was built, and its bonds show what it became. Only a few of the added and near atoms have a hole. Most near ones were picked for a bond to an added atom or for the largest change of their potential in our DFT code, so they aren't typical. Each charge has the spin that a search for lower electronic states found in our DFT code, and keeps it with the hole. Of the charges that stayed at the defect, those given are up to three that HSE06 has lowest as the Fermi level crosses the gap of Si, with the one at its top, and the neutral one of a bare O vacancy. None under −4 was tried, and those over +4 only for some impurities and added protons. The defect's own images are removed by that model too, with static permittivities, and its cell is lined up with the clean stack at the far atoms. The PAW files are H, O and Si_GW. VASP's warning from BRMIX comes once, as a charged cell's run starts from neutral atoms' densities, and is harmless there. Where mixing didn't settle, a run went on by direct minimisation, and any error from FEXCP is that first try's.", "known_errors": "Against measurements, this study's HSE06 values (r²SCAN's at metals) were off on average by 0.32 eV (28.4%) in 55 shifts of atoms at interfaces or defects (with the right sign in 50 of the 51 of 0.3 eV or more), 0.33 eV (12.1%) in 16 shifts between layers (with the right sign in 16 of the 16 of 0.3 eV or more) and 0.42 eV (42% of a typical shift of 1 eV) in 38 lines counted from another element's or from a metal's Fermi level. Our marks are 25% with nine right signs in ten for each of the first two groups, and 0.5 eV for the third. By those, the first misses. Without GeO₂'s values, whose miss led us to change Ge's PAW file, the first group was 0.29 eV (26.6%) off, and the first misses. 49 more measured values have no calculated one. A measured peak's assignment to a bonding is itself often inferred, and some were measured on another shell, as Ga's and Ge's 3d. Of the shifts in the first two groups, Si's 36 were 0.20 eV (10.8%) off. As a test of the frozen core, HSE06's shifts between gas molecules were set against all-electron ΔSCF in PySCF: Si 2p was, on average over 5 shifts, 0.26 eV (12%) too large. In r²SCAN, a cell of twice the area moved six shifts in three clean stacks by up to 0.04 eV (4% of a shift of 1 eV), and a 4 × 4 mesh of k-points by up to 0.01. A shift between two layers includes this model's interface dipole. Its error can only be judged from the band offsets, which have the functional's own error too. Over this study's defects the size checks average 0.02, 0.03 and 0.07 eV at charges 0, ±1 and ±2 (about 9, 3 and 6% of the initial-state changes), though far-reaching forms have none. At ±3 and ±4, where few have one, the correction for the defect's images averages 0.4 eV (25%). No higher charge has one, so those are the least sure. ", "notes": ["With the defect in charge −1, in a cell of twice the area, where it may have relaxed to another form, the potential at these atoms differs by up to 0.32 eV in our DFT code's HSE06.", "In HSE06 the hole on Si56 in charge −1 moves the unpaired electrons among the defect's atoms, which is counted in its screening, though sudden photoemission need not do that.", "The Fermi levels given are this cell's. With the changes of HSE06's energies in a cell of twice the area, another charge is the lowest over 25% of the gap, and charge +1 is never the lowest.", "An unpaired electron splits the lines of the atoms that it lies on, and the values are of the mean.", "No value is given where it wasn't run, as r²SCAN's hole had drawn electrons into an empty level. That is so in HSE06 for Si55 in charge +1 and Si55 in charge −1.", "No value is given where the hole pulls an empty level under the filled ones, and draws electrons into it, which sudden photoemission need not do. That is so in r²SCAN and PBEsol for Si55 in charge +1 and Si55 in charge −1."], "conventions": "A shift is positive where the binding energy is higher, and counts from a layer's mean line in the clean stack: Si 2p from that of the Si. A mean line is that of the layer's regular inner atoms, with their mean initial state and the mean screening of up to three of them. A shift's initial-state part is that of the core's Kohn–Sham level in the ground state, and its final-state part is the rest, which comes from how the hole is screened. Each binding energy is calculated as a difference from the same line in a gas, and put on an absolute scale by the measured Si 2p at 107.3 eV in SiH₄ (as given in Ozaki, arXiv:1607.05544, 2016). A shift uses no measured value. The valence edge of Si is its bulk's, at the layer's middle in the clean stack, in each functional's own bands, and a crystal's includes spin–orbit coupling. Its distance from this cell's last filled level is our DFT code's, with r²SCAN's for PBEsol. A measurement from the Fermi level is higher by that level's height over the edge. An IAO charge is an atom's charge in our DFT code's intrinsic atomic orbitals, in HSE06, without the hole. Atoms keep their numbers in the clean stack. A depth counts from the plane that divides two layers, which an interface's own atoms can lie on either side of. Both interfaces are stretched Si(001) under SiO₂. Added atoms follow the last. A change is an atom's binding energy with the defect, less its own in the clean stack. Places in Å count from the defect's centre, with z across the layers. A size check is what a cell of twice the area, relaxed again, would add to a line's initial-state part, going by the potential at that atom in our DFT code's HSE06. The values don't include it.", "mean_lines_of_the_clean_stack": [{"line": "Si 2p", "layer": "Si", "inner_atoms": 72, "of_which_a_hole_counts_in_the_mean": 1, "shift_eV": "the zero", "Si 2p binding energy from the valence edge of Si, eV": {"HSE06": 99.3, "r²SCAN": 99.43, "PBEsol": 99.75}, "standard_deviation_of_their_initial_state_shifts_in_PBEsol_eV": 0.08, "slope_of_the_layer's_initial_state_shifts_along_z_in_PBEsol_eV_per_nm": -0.02, "part of the line that is screening by the other layers, in the continuum model, eV": 0.02}, {"line": "Si 2p", "layer": "amorphous SiO₂", "inner_atoms": 16, "of_which_a_hole_counts_in_the_mean": 3, "shift_eV": {"HSE06": 4.2, "r²SCAN": 4.31, "PBEsol": 3.92}, "Si 2p binding energy from the valence edge of Si, eV": {"HSE06": 103.5, "r²SCAN": 103.74, "PBEsol": 103.68}, "standard_deviation_of_their_initial_state_shifts_in_PBEsol_eV": 0.25, "slope_of_the_layer's_initial_state_shifts_along_z_in_PBEsol_eV_per_nm": 0.74, "part of the line that is screening by the other layers, in the continuum model, eV": -0.21}], "the_same_atoms_in_the_clean_stack": [{"atom": "Si55", "place": "8.7 Å into the Si from interface 2", "bonds_angstrom": {"Si46": 2.369, "Si47": 2.371, "Si64": 2.373, "Si61": 2.377}, "iao_charge": 0.0, "Si 2p shift, eV": {"HSE06": 0.02, "r²SCAN": 0.02, "PBEsol": 0.02}, "parts_of_PBEsol's_shift_eV": {"initial_state": 0.02, "final_state": 0.0}}, {"atom": "Si56", "place": "8.7 Å into the Si from interface 2", "bonds_angstrom": {"Si43": 2.362, "Si48": 2.365, "Si64": 2.366, "Si59": 2.367}, "iao_charge": 0.0, "Si 2p shift, eV": {"HSE06": -0.03, "r²SCAN": -0.03, "PBEsol": -0.03}, "parts_of_PBEsol's_shift_eV": {"initial_state": -0.03, "final_state": 0.0}}], "with_the_defect": [{"charge": "+1", "net_spin_moment_mu_B": 1, "hirshfeld_spins_in_dft's_HSE06": {"Si71": 0.46}, "Fermi levels at which our DFT code's HSE06 has it lowest of the charges that stayed at the defect, in eV over the valence edge of Si where that layer comes nearest, in a gap of 0.88 eV": [0.0, 0.08], "place": "7.6 Å into the Si from interface 1", "atoms_with_a_hole": [{"atom": "Si55", "which": "2.8 Å from the defect's centre", "place": "8.5 Å into the Si from interface 2", "bonds_angstrom": {"Si61": 2.326, "Si46": 2.334, "Si47": 2.335}, "bond_angles_degrees": [116, 117, 118], "iao_charge": 0.17, "size_check_eV": 0.04}, {"atom": "Si56", "which": "2.1 Å from the defect's centre", "place": "8.6 Å into the Si from interface 1", "bonds_angstrom": {"Si43": 2.371, "Si59": 2.388, "Si48": 2.475}, "bond_angles_degrees": [101, 102, 108], "iao_charge": 0.0, "Si 2p shift, eV": {"HSE06": 0.55, "r²SCAN": 0.42, "PBEsol": 0.38}, "parts_of_PBEsol's_shift_eV": {"initial_state": 0.81, "final_state": -0.43}, "change_eV": {"HSE06": 0.58, "r²SCAN": 0.45, "PBEsol": 0.41}, "parts_of_PBEsol's_change_eV": {"initial_state": 0.84, "final_state": -0.43}, "size_check_eV": -0.06}], "near_atoms_angstrom": {"Si72": [1.35, 1.06, 1.03], "Si56": [1.42, -1.1, -1.02], "Si71": [-1.41, -1.45, 1.43], "Si55": [-1.61, 1.67, -1.47], "Si78": [-0.06, 2.53, 2.45], "Si48": [0.04, -2.56, -2.47], "Si75": [2.7, -0.12, 2.63], "Si43": [2.78, 0.04, -2.59], "Si79": [-2.76, 0.04, 2.64], "Si47": [-2.78, 0.02, -2.63], "Si57": [2.76, 2.71, 0.03], "Si46": [0.05, 2.84, -2.63], "Si59": [2.77, -2.73, 0.09], "Si63": [-2.76, -2.77, 0.07], "Si80": [0.02, -2.77, 2.77], "Si61": [-2.85, 2.88, 0.09], "Si39": [-1.34, -1.31, -3.94]}, "PBEsol's initial-state changes of the near atoms' lines, with no hole, eV": {"Si72 2p": 0.78, "Si56 2p": 0.84, "Si71 2p": 0.32, "Si55 2p": 0.83, "Si78 2p": 0.53, "Si48 2p": 0.48, "Si75 2p": 0.26, "Si43 2p": 0.22, "Si79 2p": 0.25, "Si47 2p": 0.36, "Si57 2p": 0.15, "Si46 2p": 0.36, "Si59 2p": 0.25, "Si63 2p": 0.11, "Si80 2p": 0.22, "Si61 2p": 0.33, "Si39 2p": 0.26}}, {"charge": "0", "net_spin_moment_mu_B": 0, "Fermi levels at which our DFT code's HSE06 has it lowest of the charges that stayed at the defect, in eV over the valence edge of Si where that layer comes nearest, in a gap of 0.88 eV": [0.09, 0.55], "place": "7.6 Å into the Si from interface 1", "atoms_with_a_hole": [{"atom": "Si55", "which": "2.1 Å from the defect's centre", "place": "8.6 Å into the Si from interface 1", "bonds_angstrom": {"Si47": 2.356, "Si61": 2.37, "Si46": 2.488}, "bond_angles_degrees": [101, 103, 109], "iao_charge": 0.0, "Si 2p shift, eV": {"HSE06": 0.06, "r²SCAN": -0.04, "PBEsol": -0.02}, "parts_of_PBEsol's_shift_eV": {"initial_state": 0.45, "final_state": -0.47}, "change_eV": {"HSE06": 0.05, "r²SCAN": -0.06, "PBEsol": -0.04}, "parts_of_PBEsol's_change_eV": {"initial_state": 0.43, "final_state": -0.47}, "size_check_eV": -0.06}, {"atom": "Si56", "which": "2.1 Å from the defect's centre", "place": "8.6 Å into the Si from interface 1", "bonds_angstrom": {"Si43": 2.355, "Si59": 2.375, "Si48": 2.518}, "bond_angles_degrees": [99, 101, 108], "iao_charge": 0.01, "Si 2p shift, eV": {"HSE06": 0.21, "r²SCAN": 0.13, "PBEsol": 0.14}, "parts_of_PBEsol's_shift_eV": {"initial_state": 0.5, "final_state": -0.36}, "change_eV": {"HSE06": 0.24, "r²SCAN": 0.16, "PBEsol": 0.17}, "parts_of_PBEsol's_change_eV": {"initial_state": 0.53, "final_state": -0.36}, "size_check_eV": -0.06}], "near_atoms_angstrom": {"Si72": [1.43, 1.03, 0.98], "Si56": [1.49, -1.06, -0.98], "Si71": [-1.43, -1.09, 1.09], "Si55": [-1.49, 1.17, -1.02], "Si78": [-0.03, 2.51, 2.4], "Si48": [0.06, -2.55, -2.43], "Si46": [-0.04, 2.62, -2.43], "Si80": [-0.02, -2.57, 2.57], "Si75": [2.74, -0.09, 2.62], "Si47": [-2.8, 0.01, -2.6], "Si79": [-2.81, 0.08, 2.6], "Si43": [2.82, 0.02, -2.6], "Si63": [-2.76, -2.72, 0.04], "Si57": [2.8, 2.73, 0.04], "Si59": [2.81, -2.73, 0.07], "Si61": [-2.83, 2.79, 0.06], "Si40": [1.36, 1.35, -3.88]}, "PBEsol's initial-state changes of the near atoms' lines, with no hole, eV": {"Si72 2p": 0.42, "Si56 2p": 0.53, "Si71 2p": 0.25, "Si55 2p": 0.43, "Si78 2p": 0.3, "Si48 2p": 0.24, "Si46 2p": 0.19, "Si80 2p": 0.2, "Si75 2p": -0.08, "Si47 2p": -0.09, "Si79 2p": -0.13, "Si43 2p": -0.09, "Si63 2p": -0.18, "Si57 2p": -0.15, "Si59 2p": -0.04, "Si61 2p": -0.07, "Si40 2p": -0.04}}, {"charge": "−1", "net_spin_moment_mu_B": 1, "hirshfeld_spins_in_dft's_HSE06": {"Si55": 0.47}, "Fermi levels at which our DFT code's HSE06 has it lowest of the charges that stayed at the defect, in eV over the valence edge of Si where that layer comes nearest, in a gap of 0.88 eV": [0.55, 0.88], "place": "7.6 Å into the Si from interface 1", "atoms_with_a_hole": [{"atom": "Si55", "which": "2.5 Å from the defect's centre", "place": "8.7 Å into the Si from interface 2", "bonds_angstrom": {"Si61": 2.34, "Si47": 2.349, "Si46": 2.354}, "bond_angles_degrees": [110, 111, 112], "iao_charge": -0.05, "size_check_eV": -0.32}, {"atom": "Si56", "which": "1.8 Å from the defect's centre", "place": "8.4 Å into the Si from interface 1", "bonds_angstrom": {"Si59": 2.408, "Si43": 2.437, "Si48": 2.522}, "bond_angles_degrees": [96, 97, 102], "iao_charge": 0.06, "Si 2p shift, eV": {"HSE06": 0.13, "r²SCAN": 0.04, "PBEsol": 0.07}, "parts_of_PBEsol's_shift_eV": {"initial_state": 0.4, "final_state": -0.33}, "change_eV": {"HSE06": 0.16, "r²SCAN": 0.07, "PBEsol": 0.09}, "parts_of_PBEsol's_change_eV": {"initial_state": 0.43, "final_state": -0.34}, "size_check_eV": -0.19}], "near_atoms_angstrom": {"Si56": [1.26, -1.01, -0.82], "Si72": [1.4, 1.05, 0.97], "Si71": [-1.17, -1.34, 1.16], "Si55": [-1.47, 1.51, -1.29], "Si78": [-0.03, 2.5, 2.4], "Si48": [0.03, -2.54, -2.41], "Si79": [-2.66, -0.03, 2.52], "Si43": [2.7, 0.02, -2.5], "Si75": [2.72, -0.11, 2.61], "Si47": [-2.78, 0.07, -2.6], "Si59": [2.72, -2.69, 0.11], "Si46": [-0.01, 2.82, -2.59], "Si80": [-0.01, -2.76, 2.71], "Si63": [-2.72, -2.74, 0.1], "Si57": [2.79, 2.74, 0.05], "Si61": [-2.85, 2.87, 0.03], "Si39": [-1.37, -1.3, -3.9]}, "PBEsol's initial-state changes of the near atoms' lines, with no hole, eV": {"Si56 2p": 0.43, "Si72 2p": -0.01, "Si71 2p": -0.62, "Si55 2p": -0.3, "Si78 2p": 0.02, "Si48 2p": -0.1, "Si79 2p": -0.28, "Si43 2p": -0.29, "Si75 2p": -0.34, "Si47 2p": -0.3, "Si59 2p": -0.24, "Si46 2p": -0.28, "Si80 2p": -0.43, "Si63 2p": -0.5, "Si57 2p": -0.45, "Si61 2p": -0.33, "Si39 2p": -0.28}}], "agreement_of_the_functionals_on_the_changes": {"margin": 0.1, "all methods": {"on_each_atom's_sign": {"agree": 2, "disagree": 0, "too_close_to_tell": 2}, "on_each_pair's_order": {"agree": 5, "disagree": 0, "too_close_to_tell": 1}}, "r²SCAN against HSE06": {"on_each_atom's_sign": {"agree": 2, "disagree": 0, "too_close_to_tell": 2}, "on_each_pair's_order": {"agree": 5, "disagree": 0, "too_close_to_tell": 1}, "mean_difference": -0.102, "mean_absolute_difference_as_percent_of_the_mean_size": 39.8, "mean_absolute_difference_in_changes_between_atoms_as_percent_of_their_mean_size": 10.2}, "PBEsol against HSE06": {"on_each_atom's_sign": {"agree": 2, "disagree": 0, "too_close_to_tell": 2}, "on_each_pair's_order": {"agree": 5, "disagree": 0, "too_close_to_tell": 1}, "mean_difference": -0.1, "mean_absolute_difference_as_percent_of_the_mean_size": 38.8, "mean_absolute_difference_in_changes_between_atoms_as_percent_of_their_mean_size": 19.2}}, "median minutes for one hole on 32 CPUs, with each functional starting from the last one's orbitals": {"PBEsol": 2.8, "r²SCAN": 3.4, "HSE06": 10.1}, "run_times": ["single points of the ground state in VASP, in PBEsol, then r²SCAN, then HSE06, 4 runs (207 to 208 atoms): 1,031 to 3,362 s each on 32 vCPUs (AMD EPYC, Intel Xeon).", "single points with a core hole in VASP, in PBEsol, then r²SCAN, then HSE06, 10 runs (207 to 208 atoms): 694 to 2,286 s each on 32 vCPUs (AMD EPYC, Intel Xeon).", "single points with a core hole in VASP, in PBEsol, then r²SCAN, 4 runs (207 atoms): 255 to 528 s each on 32 vCPUs (AMD EPYC, Intel Xeon)."]}